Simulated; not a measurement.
{"formula": "CaYPt4", "space_group": "F-43m", "property": "optical response and colour of a metal", "method": {"name": "r²SCAN", "program": "dft", "known_error": "In our tests on 21 metals, its reflectance near 633 nm missed the measured one by 4 percentage points in the median, but by 19 to 28 in copper, TiN and AuAl₂, and in an earlier test by 38 in VN."}, "notes": ["The spectrum is that of independent particles, without local fields or spin–orbit coupling. The free electrons' damping isn't calculated, but taken as 0.1 eV. The transitions between bands are smeared by 0.1 eV, and their lifetimes, which would smooth peaks and dips, are left out.", "A reflectance is a flat surface's at normal incidence, and the colour is that of its mirror reflection in daylight. They and ε are means over polarisations. The film is free-standing and has that mean ε, and the sunlight is AM1.5G. The sphere is far smaller than the wavelength, and a value for a range is a mean over photon energy. The dip is the lowest clear local minimum from 390 to 750 nm, and its place is only rough.", "The lowest plasmon is taken as the first energy at which ε₁ rises through zero with an ε₂ under 2, or under 5 if that zero is sharp. The strongest peak of energy loss can lie far higher. Over 8 eV ε₁ often grazes zero, so the plasmon can be many eV wide, and another zero could have counted. Its energy hasn't been tested against measurement."], "structure": {"cell": {"a": 7.645}, "sites": [["Ca", "4a", 0, 0, 0], ["Y", "4c", 0.25, 0.25, 0.25], ["Pt", "16e", 0.6252, 0.6252, 0.6252]], "relaxed_in": "r²SCAN", "starting_structure": "a calculated one from the Alexandria database"}, "values": {"unscreened_plasma_energy_of_free_electrons_eV": 4.74, "lowest_plasmon_eV": 11.93, "interband_onset_eV": null, "reflectance_percent": {"450 nm": 59, "550 nm": 57, "633 nm": 52, "650 nm": 51}, "permittivity_at_633_nm": {"ε1": 2.4, "ε2": 20}, "dip_in_reflectance": {"wavelength_nm": 660, "reflectance_percent": 51}, "interband_ε2": {"0.5 eV": 39, "0.75 eV": 58, "1 eV": 34, "1.25 eV": 33, "1.5 eV": 19, "2 eV": 20, "3 eV": 13, "5 eV": 5.5}, "colour_CIELAB": {"L*": 79, "a*": -2, "b*": -2, "C*": 3}, "sunlight_absorbed_by_an_opaque_piece_percent": 39, "daylight_through_a_10_nm_film_percent": 21, "absorption_of_a_small_sphere_in_water_um2_per_um3": {"400 to 700 nm": 14, "700 to 1350 nm": 5.8}, "mean_interband_ε2_from_800_to_2500_nm": 38}, "ground_state": {"method": "r²SCAN", "program": "dft", "energy_above_hull_meV_per_atom": 22, "magnetic_order": "none"}, "notes_on_the_results": {"notes": ["The mean ε₁ first rises through zero at 1.81 eV, but with an ε₂ of 18 that is too damped to count as a plasmon. The lowest zero that is sharp, or has little loss, is the plasmon at 11.93 eV.", "Up to 8 eV, the mean ε₂ of the transitions between bands has local peaks of 62 at 0.8 eV, 23 at 2.2 eV and 6.1 at 7.3 eV. It is already over 1 at 0.3 eV, the lowest energy that is looked at, so no onset is given. A clear window, in which it stays under 1 just above the plasmon, is looked for only where the plasmon lies under 5 eV.", "The absorption of a small sphere of it in water has no strong, clear peak between 0.5 and 5 eV, but rises to 79 μm² per μm³ by 5 eV. The sphere's plasmon needs ε₁ near −3.5 and a small ε₂."]}, "run_times": {"this_property": ["r²SCAN single point with independent-particle optics (6 atoms, 8×8×8 k-mesh, 111 bands, k·p interpolation between the k-points): 36 s on 4 vCPUs (AMD EPYC)."]}}